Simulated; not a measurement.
{"title": "On fluorinated wurtzite ZnO(10-10), with 11.9 F per nm², one Zn atom takes 1 en", "sort": "ligand addition", "process": "A model of a step in thermal atomic layer etching. Materials and reagents are varied systematically, so this pair needn't be a known or workable etch.", "surface": "fluorinated wurtzite ZnO(10-10), with 11.9 F per nm². The reacting atom is one of the top Zn atoms, chosen for its bonds to F. It starts with 4 F and 1 O as neighbours, of which no F is terminal.", "notation": "Each energy is that of its equation's right side less the left, so it's negative where energy is released. What isn't in square brackets is a gas. en is ethylenediamine.", "series": [{"series": "On fluorides and fluorinated surfaces, a metal atom takes 1 en", "what_changes": "the surface", "here": "fluorinated wurtzite ZnO(10-10), with 11.9 F per nm²"}, {"series": "On fluorinated wurtzite ZnO(10-10), with 11.9 F per nm², one Zn atom takes 1 of a neutral base", "what_changes": "the ligand", "here": "en"}], "method": {"slab": "The slab was cut from the bulk crystal, with 4 bilayers, of which the lowest 2 are held. Some of the top layer's O were each exchanged for two F, at places that were sought with the learned potential PET-MAD and ranked in r²SCAN+rVV10. That layer is an oxyfluoride, with about a quarter of the F below the surface. Its back has the same ending, which is held too. For this record DFT relaxed all but the 72 held atoms of the slab's 144 (Zn₆₄O₄₈F₃₂), in a periodic cell of 12.23 by 12.23 Å at 116° (1.34 nm²) that is 32.5 Å high.", "dft": "Plane-wave PAW DFT in our DFT code, with a cutoff of 570 eV (around which the plane waves fade out), the Γ point alone, Gaussian smearing of 0.02 eV and a dipole correction. Each gas is one molecule in a box, at the same cutoff. Structures were converged on r²SCAN+rVV10's own forces, to 0.03 eV/Å unless a doubt says otherwise, by our optimiser, in which a learned potential only chooses the next point. Each energy is then a single point with a search for lower electronic states, magnetic ones included. The values in HSE06-D3(BJ), rev-vdW-DF2, RPBE and ωB97M-V are such single points on r²SCAN+rVV10's structures, and not those methods' own minima or saddles. RPBE has no dispersion term, so can put a state that dispersion binds, as it does a large adsorbed molecule, far too high.", "search": "Each changed surface was searched with the potential PET-MAD-S 1.6, learned from r²SCAN without spin, with D3(BJ) added, in 144 to 624 relaxations from random starts, short hot dynamics, ligands placed anew and hops of anions. Only forms in which every ligand is whole and bonded to the reacting atom, and no other metal atom has moved by over 1.6 Å, were counted. Those counts include a deeper search, from new starts and with more moves of anions, for the surface without its Zn atom and 2 F. The vacancy was also searched without the limit on moves, which gained 0.1 eV at most. More starts were then made from these states' forms and their relatives' (with other ligands, or more or fewer, on this slab or a like one), and most were first relaxed and ranked with a second learned potential. Such a start led DFT to the given form of [the surface with 1 en on its Zn atom]. This record's counts and times leave out that ranking, and the starts that weren't kept. Molecules' shapes and spins were searched with the learned potential OrbMol-v2. DFT relaxed the lowest one or few of each, and its own lowest is given. A lower form may exist."}, "known_errors": ["This sort of step hasn't been checked against measurements on surfaces.", "A search with twice the effort and another seed led DFT to a form of one of the changed surfaces over 0.1 eV lower in 11 of 46 repeated cases (by up to 1.33 eV). Those repeats were made without any deeper search. On halides, slabs with 1.5 to 2.1 times the atoms changed 12 cases' energies by 0.076 eV on average (2.1% of their mean size), and by at most 0.22. VASP, on the same structures and where it found the same total moments, changed 26 cases' energies by 0.035 eV on average (1.3% of their mean size), and by at most 0.18. A finer k-mesh changed 24 cases' energies by 0.007 eV on average (0.2% of their mean size), and by at most 0.08.", "With two or more ligands on the atom, one search alone can miss a far lower form. ", "Molecules and crystals passed our check of the changes between like cases, against measured or tabulated enthalpies, which include the vibrations that these energies lack. r²SCAN+rVV10's mean errors, with their shares of the enthalpies' mean size, were 0.17 eV (5%) for 19 sublimations of halides, 0.10 eV (9%) for 13 gaseous dimers and adducts, 0.31 eV (33%) for 9 gas reactions that each exchange two to four F for Cl (half of it from InF₃ alone) and 0.33 eV (35%) for 4 reactions that form gaseous acetylacetonates. In the first two groups its values mostly lie above the enthalpies. On r²SCAN+rVV10's structures the four shares were 4, 8, 50 and 52% in HSE06-D3(BJ); 11, 10, 39 and 46% in rev-vdW-DF2; 43, 42, 41 and 53% in RPBE; 4, 5, 35 and 24% in ωB97M-V.", "Energies are electronic ones, extrapolated to no smearing, with no zero-point, thermal or entropy terms and no spin–orbit coupling. They hold for this slab and coverage, and the slab's size wasn't varied for this case.", "These are differences between minima. No barrier was calculated, nor any decomposition of the ligands, and each gas is the one written molecule, though some would condense or form larger ones."], "values": [{"quantity": "energy to take up the last ligand", "definition": "[the starting surface] + en → [the surface with 1 en on its Zn atom]", "eV": {"r²SCAN+rVV10": -2.84, "HSE06-D3(BJ)": -2.46, "rev-vdW-DF2": -2.34, "RPBE": -1.0, "ωB97M-V": -2.75}, "agreement": "The 4 methods with dispersion agree on the sign, and span 0.50 eV, or 18% of r²SCAN+rVV10's value. RPBE, without dispersion, has the same sign as r²SCAN+rVV10."}, {"quantity": "energy for the atom to leave with its ligands", "definition": "[the surface with 1 en on its Zn atom] → [the surface without its Zn atom and 2 F] + ZnF₂(en)", "eV": {"r²SCAN+rVV10": 3.89, "HSE06-D3(BJ)": 3.46, "rev-vdW-DF2": 3.1, "RPBE": 1.34, "ωB97M-V": 3.79}, "agreement": "The 4 methods with dispersion agree on the sign, and span 0.79 eV, or 20% of r²SCAN+rVV10's value. RPBE, without dispersion, has the same sign as r²SCAN+rVV10."}, {"quantity": "energy for the atom to leave as its plain halide", "definition": "[the starting surface] → [the surface without its Zn atom and 2 F] + ZnF₂", "eV": {"r²SCAN+rVV10": 2.76, "HSE06-D3(BJ)": 2.6, "rev-vdW-DF2": 2.21, "RPBE": 1.41, "ωB97M-V": 2.68}, "agreement": "The 4 methods with dispersion agree on the sign, and span 0.55 eV, or 20% of r²SCAN+rVV10's value. RPBE, without dispersion, has the same sign as r²SCAN+rVV10."}, {"quantity": "energy of the whole removal from this site", "definition": "[the starting surface] + en → [the surface without its Zn atom and 2 F] + ZnF₂(en)", "eV": {"r²SCAN+rVV10": 1.05, "HSE06-D3(BJ)": 0.99, "rev-vdW-DF2": 0.76, "RPBE": 0.34, "ωB97M-V": 1.04}, "agreement": "The 4 methods with dispersion agree on the sign, and span 0.29 eV, or 28% of r²SCAN+rVV10's value. RPBE, without dispersion, has the same sign as r²SCAN+rVV10."}], "notes": ["With 1 en, 1 of the surface's own O has changed site. That state's energy includes this, on which the methods can differ much.", "With 1 en, the Zn atom has moved 4.8 Å from its site, and is already partly removed.", "Around the vacancy, 1 of the surface's own O has changed site. That state's energy includes this, on which the methods can differ much."], "states": {"about": "All of these are r²SCAN+rVV10's, unless a key names another method. An atom's number is its place in the cell, and a bonded neighbour is any atom within about 1.3 times the sum of the covalent radii. A slab's gap and edges are those of the whole thin slab at its k-points, surface states and underside included, so they aren't the material's own. Where a molecule has no bound empty level, its LUMO is a state of its box. The dipole is the whole cell's, and is positive where its positive end is on top. Numbers differ from state to state. Positions are those of the reacting atom, its ligands and their bonded neighbours, or of the atoms around a vacancy, with the vacuum along +z.", "each": [{"state": "the starting surface", "formula": "Zn₆₄O₄₈F₃₂", "bonded_neighbours_Å": {"Zn131": "F139 1.92, F144 1.94, F122 2.08, F107 2.23, O117 2.01"}, "bonds_that_tie_it_to_the_surface_Å": {"Zn131": [1.92, 1.94, 2.01, 2.08, 2.23]}, "bader_charges_e": {"Zn131": 1.46}, "gap_eV": {"r²SCAN+rVV10": 1.79, "HSE06-D3(BJ)": 3.08}, "band_edges_from_the_vacuum_eV": {"r²SCAN+rVV10": {"highest_filled": -7.93, "lowest_empty": -6.14}, "HSE06-D3(BJ)": {"highest_filled": -8.88, "lowest_empty": -5.8}}, "dipole_e_Å": -0.04, "positions_Å": "F107 -1.09 4.79 15.83; O117 0.61 7.13 16.27; F122 1.87 4.48 16.88; Zn131 0.19 5.58 17.47; F139 -0.90 4.21 18.26; F144 0.99 6.71 18.82"}, {"state": "the surface with 1 en on its Zn atom", "formula": "Zn₆₄C₂H₈N₂O₄₈F₃₂", "other_starts_relaxed_by_dft_lie_higher_by_eV": [0.58, 0.72, 0.79, 0.79], "bonded_neighbours_Å": {"Zn131": "O126 1.98, N145 2.07, N148 2.07, F138 2.08, F144 2.10"}, "bonds_that_tie_it_to_the_surface_Å": {"Zn131": [1.98, 2.08, 2.1]}, "ligands'_bonds_to_metal_atoms_Å": ["en: N145–Zn131 2.07, N148–Zn131 2.07"], "rise_from_its_starting_place_Å": 1.37, "bader_charges_e": {"Zn131": 1.33, "N145": -1.12, "N148": -1.1, "sum over the ligands": 0.3}, "gap_eV": {"r²SCAN+rVV10": 1.83, "HSE06-D3(BJ)": 3.12}, "band_edges_from_the_vacuum_eV": {"r²SCAN+rVV10": {"highest_filled": -5.72, "lowest_empty": -3.89}, "HSE06-D3(BJ)": {"highest_filled": -6.61, "lowest_empty": -3.49}}, "dipole_e_Å": 1.64, "positions_Å": "O126 -0.76 10.20 17.09; Zn131 0.17 10.14 18.84; F138 2.24 9.95 18.72; F144 0.37 8.13 18.28; N145 -0.99 9.58 20.45; C146 -0.71 10.51 21.55; C147 -0.53 11.92 20.99; N148 0.47 11.89 19.91; H149 -1.96 9.62 20.12; H150 -0.81 8.62 20.71; H151 0.21 10.19 22.05; H152 -1.51 10.52 22.30; H153 -0.25 12.61 21.79; H154 -1.46 12.27 20.55; H155 0.43 12.74 19.35; H156 1.42 11.85 20.27"}, {"state": "en", "formula": "C₂H₈N₂", "other_starts_relaxed_by_dft_lie_higher_by_eV": [0.15], "bader_charges_e": {"N4": -1.04}}, {"state": "the surface without its Zn atom and 2 F", "formula": "Zn₆₃O₄₈F₃₀", "other_starts_relaxed_by_dft_lie_higher_by_eV": [0.12, 0.54, 0.57], "bonded_neighbours_Å": {"F141": "Zn113 2.04, Zn101 2.05, Zn132 2.16", "F122": "Zn110 1.92, Zn115 1.98", "Zn113": "O126 1.84, O97 1.94, F124 1.99, F141 2.04", "Zn112": "O127 1.84, O95 1.94, F124 1.99, F106 2.04", "Zn101": "O99 1.93, O79 1.94, O76 1.96, F141 2.05", "Zn135": "O128 1.86, O120 1.96, F139 1.93, F106 2.23", "Zn91": "O78 1.94, O96 1.94, O76 1.95, F106 2.04", "O117": "Zn90 1.93, Zn109 1.94, Zn132 1.97, Zn130 2.05"}, "gap_eV": {"r²SCAN+rVV10": 1.8, "HSE06-D3(BJ)": 3.09}, "dipole_e_Å": 0.03, "positions_Å": "Zn91 -0.54 4.08 14.19; Zn101 1.22 6.85 14.25; Zn112 -2.98 5.39 16.13; Zn113 -1.09 8.41 16.19; O117 2.30 10.07 16.04; F122 2.46 4.15 17.10; Zn135 -1.55 2.36 17.23; F141 0.70 7.43 16.14"}, {"state": "ZnF₂(en)", "formula": "ZnC₂H₈N₂F₂", "bonded_neighbours_Å": {"Zn1": "F3 1.79, F2 1.83, N4 2.15, N7 2.15"}, "bader_charges_e": {"Zn1": 1.34, "F2": -0.79, "F3": -0.77, "N4": -1.07, "N7": -1.08}, "homo_lumo_gap_eV": {"r²SCAN+rVV10": 5.51, "HSE06-D3(BJ)": 6.35}, "positions_Å": "Zn1 6.98 7.40 8.05; F2 6.78 7.85 6.29; F3 6.33 6.42 9.41; N4 7.43 9.39 8.72; C5 8.76 9.66 8.15; C6 9.68 8.49 8.45; N7 9.12 7.25 7.89; H8 7.42 9.51 9.73; H9 6.74 10.02 8.33; H10 8.63 9.75 7.07; H11 9.20 10.58 8.53; H12 9.76 8.35 9.53; H13 10.69 8.71 8.07; H14 9.22 7.24 6.88; H15 9.57 6.43 8.27"}, {"state": "ZnF₂", "formula": "ZnF₂", "bonded_neighbours_Å": {"Zn1": "F3 1.71, F2 1.71"}, "bader_charges_e": {"Zn1": 1.36, "F3": -0.68}}]}, "run_times": ["r²SCAN+rVV10 relaxation in our DFT code, with the learned potential PET-MAD choosing the steps, 13 runs (141 to 156 atoms): 41 to 210 s each on 16 vCPUs (AMD EPYC, AMD EPYC 9755, Intel Xeon, Intel Xeon 6975P-C).", "r²SCAN+rVV10 single point in our DFT code, with a search for lower electronic states, 13 runs (141 to 156 atoms): 67 to 251 s each on 16 vCPUs (AMD EPYC, AMD EPYC 9755, Intel Xeon, Intel Xeon 6975P-C).", "search for low forms with the learned potential PET-MAD and D3(BJ), 6 runs (141 to 156 atoms): 1,635 to 4,819 s each on 16 vCPUs (AMD EPYC).", "search for low forms with the learned potential PET-MAD and D3(BJ) (144 atoms): 1,918 s on 32 vCPUs (AMD EPYC).", "rev-vdW-DF2 single point in our DFT code, with a search for lower electronic states, 4 runs (141 to 156 atoms): 48 to 170 s each on 16 vCPUs (AMD EPYC, AMD EPYC 9755, Intel Xeon 6975P-C).", "RPBE single point in our DFT code, with a search for lower electronic states, 4 runs (141 to 156 atoms): 33 to 101 s each on 16 vCPUs (AMD EPYC, AMD EPYC 9755, AMD EPYC 9R45).", "HSE06-D3(BJ) single point in our DFT code, with a search for lower electronic states (144 atoms): 15 s on one H200.", "ωB97M-V single point in our DFT code, with a search for lower electronic states (144 atoms): 29 s on one H200.", "HSE06-D3(BJ) single point in our DFT code, with a search for lower electronic states (156 atoms): 23 s on one H100.", "ωB97M-V single point in our DFT code, with a search for lower electronic states (156 atoms): 37 s on one H100.", "search for a molecule's low forms with the learned potential OrbMol-v2, 3 runs (3 to 15 atoms): 10 to 31 s each on 8 vCPUs (AMD EPYC, Intel Xeon).", "r²SCAN+rVV10 relaxation of a molecule in our DFT code, with the learned potential OrbMol-v2 choosing the steps, 4 runs (3 to 15 atoms): 16 to 23 s each on 16 vCPUs (AMD EPYC).", "r²SCAN+rVV10 single point of a molecule in our DFT code, with a search for lower electronic states, 4 runs (3 to 15 atoms): 30 to 157 s each on 8 vCPUs (AMD EPYC, Intel Xeon).", "rev-vdW-DF2 single point of a molecule in our DFT code, with a search for lower electronic states, 3 runs (3 to 15 atoms): 16 to 103 s each on 8 vCPUs (AMD EPYC, Intel Xeon).", "RPBE single point of a molecule in our DFT code, with a search for lower electronic states, 3 runs (3 to 15 atoms): 10 to 64 s each on 8 vCPUs (AMD EPYC, Intel Xeon).", "HSE06-D3(BJ) single point of a molecule in our DFT code, with a search for lower electronic states, 2 runs (3 to 12 atoms): 22 to 32 s each on 8 vCPUs (AMD EPYC).", "ωB97M-V single point of a molecule in our DFT code, with a search for lower electronic states, 2 runs (3 to 12 atoms): 60 to 86 s each on 8 vCPUs (AMD EPYC).", "HSE06-D3(BJ) single point in our DFT code, with a search for lower electronic states, 2 runs (141 atoms): 345 to 509 s each on 16 vCPUs (AMD EPYC, Intel Xeon).", "ωB97M-V single point in our DFT code, with a search for lower electronic states, 2 runs (141 atoms): 937 to 1,202 s each on 16 vCPUs (AMD EPYC).", "HSE06-D3(BJ) single point of a molecule in our DFT code, with a search for lower electronic states (15 atoms): 11 s on one H100.", "ωB97M-V single point of a molecule in our DFT code, with a search for lower electronic states (15 atoms): 16 s on one H100."]}